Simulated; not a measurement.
{"title": "A matched pair for the selective deposition of ZrO₂: Zr(NMe₂)₄, with no inhibitor, on TiN(100) and on ZrO₂", "precursor": "Zr(NMe₂)₄ [tetrakis(dimethylamido)zirconium]", "method": "Plane-wave PAW DFT, on periodic slabs. Learned potentials quenched any glass and proposed the poses and paths, and r²SCAN+rVV10 refined the lowest, so it gives the structures, bond lengths and charges. The other functionals' energies are single points on those structures, with hybrids only where the slab has a gap. A lower pose or path may exist, and only a few sorts of first reaction were searched.", "known_errors": "Such calculations failed our test of whether they predict a measured selectivity. A kinetic rule, which we fixed beforehand, turned their energies into a call of growth on one surface, on the other, or with no selectivity. It was right for 22 of 50 published cases (44%), where always saying “no selectivity” is right for 25. Of the 25 selective cases it got 6 and had 3 backwards, and it called 9 of the other 25 selective. Where all the functionals agreed it was right for 19 of 38. On 24 further cases it got 11, as does that same guess. This tests the slabs, the energies and that rule together, and says nothing of any one energy's accuracy. The simpler comparisons of rates that are given here weren't tested themselves, and neither they nor the methods' agreement should be read as a forecast of whether or where a film grows. Each surface is one small, ideal patch, which is taken to stay as it is. A rate is that of the most reactive site that was found, however scarce, so a face with few such sites can seem as reactive as one with many. Steps, grain boundaries, dirt, later reactions, the precursor's decomposition in the gas and the growth of nuclei are left out, so a ratio of first steps' rates isn't a film's selectivity. This method's transition states missed our check against measurements: r²SCAN+rVV10 put 18 of 19, mostly of small molecules on silicon and metals, lower against the gas than experiments do, and was off by 0.38 eV on average (76% of their mean size, or 3.7 decades in a rate at 250 °C), and rev-vdW-DF2 by 0.30 eV (59%). A second check judged r²SCAN+rVV10's mean errors by pass marks that we fixed beforehand. Its measurements are mostly of small molecules, and its desorptions mostly of weakly bound ones, near 200 K. The 55 free-energy barriers to desorption from metals were 22% off, mostly too high, which passes, but is no better than guessing one value for all (rev-vdW-DF2 was 30% off, mostly too low, and misses). Without Au and Ag r²SCAN+rVV10's error is 32%, which would miss. The 31 on bare oxides and graphite were 18% off, which passes (rev-vdW-DF2 was 29% off, and misses). The 20 prefactors of desorption were 1.5 decades off, mostly too high, which only just passes, but is no better than guessing one value for all. The 16 free-energy barriers to a first reaction on metals were 26% off, mostly too low, which misses (rev-vdW-DF2 was 26% off, mostly too low, and misses). The 14 free-energy barriers to a layer's decomposition on metals were 51% off, mostly too high, which misses, and is no better than guessing one value for all (rev-vdW-DF2 was 50% off, and misses). The worst was four times too high, in a perfect layer that left its fragments no free site, and 3 more layers gave no value. The 10 chances that a precursor reacts at a collision were 4.2 decades off, too high in 8, which misses, and is no better than guessing one value for all (rev-vdW-DF2 was 4.0 decades off, too high in 8, and misses). About half of those references are our estimates from the dose that saturates a face, whereas the calculation is for its best site. The 12 chances that H₂ or CH₄ reacts at a collision with a metal were 1.6 decades off, too high in 12, which passes (rev-vdW-DF2 was 1.0 decades off, too high in 10, and passes). The 43 full layers' densities were 27% off, which misses. On metals the outcome was right for 42 of 43 molecules that react on heating, and 18 of 27 that leave whole, which misses. Another 5 of its slowest cases hadn't ended. No rate was checked for a precursor of Mo, Ru or Hf, on a native oxide, or for any precursor on a layer. ", "definitions": "Energies are electronic ones, in eV, with no zero-point term. A binding energy, a top and a reaction energy count from the surface and the molecule apart, and are negative where they lie lower. A reaction's top is its highest saddle, or what stands in for one, and its products may lie higher still. Its barrier is that top above the whole molecule's bound state, as it's given. No barrier was searched between that state and the gas or a path's start, so the desorption barrier is taken as the binding's size. A reaction's values are those of the site where its path was followed, and its product may lie lower at another. A table of the fastest reaction's rates takes each method's own fastest at each temperature. A star marks what is bound to the surface, and ·H a molecule or ligand that has taken up a hydrogen.", "rates": {"about": "Rates are by transition-state theory, from each named method's energies on r²SCAN+rVV10's structures, with a value for each temperature. The spread is the range of the methods' logarithms. rev-vdW-DF2 and optB88-vdW are close kin, so their agreement shows little. Gases are ideal, with their translation, rigid rotation, symmetry number and spin. Calculated vibrations are r²SCAN+rVV10's harmonic ones, of the whole molecule and of the surface's light atoms that it engages. A small imaginary one counts as real, and any under 50 cm⁻¹ is raised to that. Estimated vibrations come from a rule of ours, which turns a gas's rigid motions into soft vibrations and is fitted to calculated ones, so their prefactors are only typical ones. On 919 calculated states, most of them outside that fit, it misses the free energy's thermal part by 12% on average (about 13-fold in a rate at 280 °C), and by far more with bulky ligands, so it's shifted to match a like calculated state where there is one. Every site is taken to cover 0.2 nm², to match the calculated one, to ignore its neighbours and to trap each molecule that strikes it while it's empty. Desorption follows from that by detailed balance. “At once” marks a constant over kT/h, about 10¹³ s⁻¹, where this theory fails and no spread is given. A reaction's rate is how fast an unreacted site is converted for good, if that were its only reaction. A product can fall back until its by-product leaves, or until a further step uses it up, which is assumed to take a second. Only the time that a site spends unreacted is counted, so a rate can exceed that step's. An H atom that splits off an arriving molecule on a metal is assumed not to return. The rate includes the wait for a molecule, so it can't exceed the collisions, and methods that all reach that limit may still differ on the barrier. Tunnelling, other conformers and a weakly bound molecule's free gliding are left out, so the spread isn't the whole error. These are single steps on an ideal face, and not rates of growth.", "celsius": [150, 250, 350], "pressures_Pa": {"precursor": 10}}, "surfaces": {"TiN(100)": {"is": "bare TiN(100)", "work_function_eV": {"r²SCAN+rVV10": 2.79}}, "ZrO₂": {"is": "hydroxylated monoclinic ZrO₂(-111), with 4.5 bridging OH per nm²", "note": "Every OH bridges two Zr, whereas half of those on the like face of HfO₂ are terminal, so the two differ in their sites as well as their cation.", "slab's_band_edges_from_the_vacuum_eV": {"r²SCAN+rVV10": {"highest_filled": -6.52, "lowest_empty": -2.09}, "HSE06-D3(BJ)": {"highest_filled": -7.22, "lowest_empty": -1.67}}}}, "precursor_on_the_clean_surfaces": {"TiN(100)": {"cell": "1.16 nm², 104 atoms before the gas, 3×3 k-points and 510 eV", "whole_molecule": {"held_by": "1 bond between its Zr and the face's N and 3 bonds between its N and the face's Ti", "shortest_distances_Å": {"its Zr to the face's N": 2.33, "its N to the face's Ti": 2.27}, "its_most_stretched_bond": "Zr–N, by 8%", "bader_charge_of_the_bound_molecule_e": -0.29, "binding_energy_eV": {"r²SCAN+rVV10": -3.19, "rev-vdW-DF2": -2.66, "optB88-vdW": -2.96, "spread": "0.53 eV (17%)"}, "vibrations": "calculated", "desorption": {"log10_prefactor_per_second_at_250_C": 23.9, "log10_rate_constant_per_second": {"r²SCAN+rVV10": [-12.9, -5.8, -1.1], "rev-vdW-DF2": [-6.6, -0.8, 3.2], "optB88-vdW": [-10.1, -3.6, 0.8], "spread": [6.3, 5.0, 4.3]}}}, "fastest_reaction_by_r²SCAN+rVV10_at_250_C": {"equation": "Zr(NMe₂)₄ → C₈H₂₃N₄Zr* + H*, by C–H scission, on the face's metal atoms", "doubts": ["Some of these results are doubtful; see the notes after them."], "sort": "scission of one of its C–H bonds on the face's metal atoms", "lengths_at_its_top_Å": {"C–H, parting": 1.53}, "bader_charge_of_the_gas's_atoms_at_its_end_e": -1.2, "barrier_eV": {"r²SCAN+rVV10": 0.89, "rev-vdW-DF2": 0.95, "optB88-vdW": 0.97, "spread": "0.08 eV (9%)"}, "top_eV": {"r²SCAN+rVV10": -2.29, "rev-vdW-DF2": -1.72, "optB88-vdW": -1.99, "spread": "0.57 eV (25%)"}, "reaction_energy_eV": {"r²SCAN+rVV10": -3.23, "rev-vdW-DF2": -2.49, "optB88-vdW": -2.82, "spread": "0.74 eV (23%)"}, "vibrations": "calculated", "log10_prefactor_per_second_at_250_C": 12.3, "notes_on_the_results": {"doubts": ["By r²SCAN+rVV10 at 250 °C its H could return within a second, so its rate holds only if that H is carried off.", "On its path the molecule comes near its periodic image, so the values include that contact."]}}, "log10_rate_of_the_fastest_reaction_per_site_per_second": {"r²SCAN+rVV10": [3.4, 4.1, 4.1], "rev-vdW-DF2": [2.8, 4.0, 4.1], "optB88-vdW": [2.6, 4.0, 4.1], "spread": [0.8, 0.1, 0.0]}, "other_reactions": [{"equation": "Zr(NMe₂)₄ → Zr(NMe₂)₃* + NMe₂*", "doubts": ["Some of these results are doubtful; see the notes after them."], "r²SCAN+rVV10": {"top_eV": -1.99, "reaction_energy_eV": -2.54}, "notes_on_the_results": {"doubts": ["At 250 °C its product mostly falls back.", "On its path the molecule comes near its periodic image, so the values include that contact."]}}, {"equation": "Zr(NMe₂)₄ → C₈H₂₃N₄Zr* + H*, by C–H scission, with the H going to the face's N", "r²SCAN+rVV10": {"top_eV": -1.86, "reaction_energy_eV": -2.06}, "notes_on_the_results": {"doubts": ["At 250 °C its product mostly falls back."]}}]}, "ZrO₂": {"cell": "1.33 nm², 126 atoms before the gas, 1×1 k-points and 540 eV", "doubts": ["Some of these results are doubtful; see the notes after them."], "whole_molecule": {"held_by": "2 bonds between its Zr and the face's O, 2 bonds between its N and the face's Zr and 1 hydrogen bond between its N and the face's H", "shortest_distances_Å": {"its Zr to the face's O": 2.18, "its N to the face's Zr": 2.41, "its N to the face's H": 1.94}, "its_most_stretched_bond": "Zr–N, by 14%", "bader_charge_of_the_bound_molecule_e": 0.07, "binding_energy_eV": {"r²SCAN+rVV10": -3.07, "rev-vdW-DF2": -2.44, "optB88-vdW": -2.83, "HSE06-D3(BJ)": -3.25, "ωB97M-V": -3.32, "spread": "0.88 eV (29%)"}, "vibrations": "calculated", "desorption": {"log10_prefactor_per_second_at_250_C": 25.5, "log10_rate_constant_per_second": {"r²SCAN+rVV10": [-9.2, -2.6, 1.9], "rev-vdW-DF2": [-1.7, 3.5, 7.0], "optB88-vdW": [-6.4, -0.2, 3.9], "HSE06-D3(BJ)": [-11.4, -4.3, 0.5], "ωB97M-V": [-12.2, -5.0, -0.1], "spread": [10.5, 8.5, 7.1]}}}, "fastest_reaction_by_r²SCAN+rVV10_at_250_C": {"equation": "O–H* + Zr(NMe₂)₄ → O–Zr(NMe₂)₃* + HNMe₂", "doubts": ["Its top is the highest structure on the lowest way through all that DFT's search calculated, and may be no true saddle.", "Some of these results are doubtful; see the notes after them."], "sort": "exchange of its NMe₂ with the face's O–H", "lengths_at_its_top_Å": {"O–H, parting": 1.18, "H–N, forming": 1.37, "Zr–O, forming": 2.15}, "barrier_eV": {"r²SCAN+rVV10": 0.15, "rev-vdW-DF2": 0.12, "optB88-vdW": 0.14, "HSE06-D3(BJ)": 0.16, "ωB97M-V": 0.25, "spread": "0.13 eV (87%)"}, "top_eV": {"r²SCAN+rVV10": -2.92, "rev-vdW-DF2": -2.32, "optB88-vdW": -2.69, "HSE06-D3(BJ)": -3.09, "ωB97M-V": -3.06, "spread": "0.77 eV (26%)"}, "reaction_energy_with_the_by_product_in_the_gas_eV": {"r²SCAN+rVV10": -3.21, "rev-vdW-DF2": -2.76, "optB88-vdW": -3.01, "HSE06-D3(BJ)": -3.55, "ωB97M-V": -3.41, "spread": "0.79 eV (25%)"}, "desorption_barrier_of_the_by_product_eV": {"r²SCAN+rVV10": 0.7, "rev-vdW-DF2": 0.63, "optB88-vdW": 0.76, "HSE06-D3(BJ)": 0.72, "ωB97M-V": 0.69, "spread": "0.13 eV (19%)"}, "vibrations": "calculated", "log10_prefactor_per_second_at_250_C": 13.0, "notes_on_the_results": {"doubts": ["An approximate top stands in for its transition state, so its rate is rough."]}}, "log10_rate_of_the_fastest_reaction_per_site_per_second": {"r²SCAN+rVV10": [4.2, 4.1, 4.1], "rev-vdW-DF2": [4.2, 4.1, 4.1], "optB88-vdW": [4.2, 4.1, 4.1], "HSE06-D3(BJ)": [4.2, 4.1, 4.1], "ωB97M-V": [4.2, 4.1, 4.1], "spread": [0.0, 0.0, 0.0]}, "other_reactions": [{"equation": "Zr(NMe₂)₄ → Zr(NMe₂)₃* + NMe₂*, with further changes of bonds", "doubts": ["Some of these results are doubtful; see the notes after them."], "r²SCAN+rVV10": {"top_eV": -1.64, "reaction_energy_eV": -4.16}, "notes_on_the_results": {"doubts": ["Another proposed path, which might be lower, came to nothing in DFT.", "Bonds other than its own changed too, and the energies include that.", "A path with a saddle 0.12 eV lower was passed over, for its poorer product or its other stages."]}}], "notes_on_the_results": {"doubts": ["The face has rearranged under the bound molecule, in that 1 of its Zr–O bonds parted. The binding includes that, and no barrier to it was searched for."]}}}, "comparison": {"about": "These are calculated steps on ideal slabs, and no forecast of whether or where a film grows, even where the methods agree. A rule that we built on such steps called 22 of 50 published cases of selective deposition rightly (44%), where always saying “no selectivity” gets 25. What follows comes from the same states as the rates above. The precursor's uptake is how often an empty site gains it for at least a second. Where the bound molecule stays that long, every collision is assumed to count, less any that a calculated saddle before that state turns back. Otherwise it's the collisions times the chance of its likeliest reaction that leaves its central atom there. It has a range where a product can fall back or carry that atom off, or where the whole molecule, if it ignored its neighbours, would fill most sites but leaves within a second, as the further step that uses that state up takes a second or no time. Where r²SCAN+rVV10 has a by-product leave within that second, its calculated exit is the further step, and gives no range.", "log10_of_the_precursor's_uptake_on_TiN(100)_over_that_on_ZrO₂": {"r²SCAN+rVV10": [0.0, 0.0, 0.0], "rev-vdW-DF2": [0.0, 0.0, 0.0], "optB88-vdW": [0.0, 0.0, 0.0], "spread": [0.0, 0.0, 0.0]}, "at_250_C": "By r²SCAN+rVV10, on TiN(100) the precursor binds by 3.2 eV and stays, and is assumed to be taken up at every collision, which is an upper limit, as any barrier on its way in is left out. On ZrO₂ the precursor binds by 3.1 eV and stays, and is assumed to be taken up at every collision, which is an upper limit, as any barrier on its way in is left out. On ZrO₂ the face has to rearrange to reach its bound state. Its calculated uptake is within tenfold on the two by all 3 methods. It's over 1 s⁻¹ on both by all 3 methods."}, "run_times": {"about": "Measured hours of all the calculations that this pair draws on, most of which other records share. A card is a GPU.", "programs": ["dft", "dft", "PET-MAD-S 1.6.0", "simple-dftd3 1.7"], "r²SCAN+rVV10": {"core_hours": 703.61}, "rev-vdW-DF2": {"core_hours": 34.31}, "optB88-vdW": {"core_hours": 36.7}, "HSE06-D3(BJ)": {"core_hours": 49.18, "card_hours": 0.01}, "ωB97M-V": {"core_hours": 86.91, "card_hours": 0.02}, "searches, and other runs": {"core_hours": 251.92, "card_hours": 0.1}}}